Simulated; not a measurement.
{"formula": "CaCo2Ge2", "space_group": "I4/mmm", "property": "dilute substitutional solute", "of": {"solute": "Ni"}, "method": {"name": "r²SCAN supercell, relaxed in a fixed cell and corrected for its strain", "program": "dft", "known_error": "In pure non-magnetic metals, plain r²SCAN missed 22 measured heats of solution by 0.13 eV on average and up to 0.5, 32 changes of volume by 0.6 Å³ and up to 3.8, with transition metals' the worst, and 18 bindings with a vacancy by 0.07 eV and up to 0.2, and all three heats at saturation were 0.3 to 0.7 eV too high; no compound was checked; no magnet was checked in this functional."}, "notes": ["One atom of Ni took the place of one of Co or Ge or Ca in an antiferromagnetic supercell of 80 atoms that repeats every 11.2 Å, and the atoms were relaxed in the fixed cell. Each of three unlike sites was calculated."], "caution": "Some of these results are doubtful; see the notes after them.", "structure": {"cell": {"a": 3.946, "c": 10.279}, "sites": [["Ca", "2a", 0, 0, 0], ["Co", "4d", 0, 0.5, 0.25], ["Ge", "4e", 0, 0, 0.368]], "relaxed_in": "r²SCAN", "starting_structure": "a calculated one from the Materials Project"}, "values": {"replaces": "Co", "heat_of_solution_from_its_element_eV": -0.49, "chemical_potential_of_the_replaced_atom_for_that_heat_from_its_element_eV": -0.16, "heat_of_solution_at_saturation_eV": 0.08, "change_of_volume_Å3_per_solute_atom": 1.2, "solute_moment_μB": 0.1}, "ground_state": {"method": "r²SCAN", "program": "dft", "energy_above_hull_meV_per_atom": 0, "magnetic_order": "antiferromagnetic", "kind_of_order_is_decided_in_this_method": false}, "notes_on_the_results": {"notes": ["Its heat of solution on Co is −0.49 eV, counted from ferromagnetic fcc Ni (space group Fm-3m), so dissolving it gives off heat. That is for the growth of the host that favours the solute most, with a chemical potential, counted from the element at 0 K, of −0.16 eV for Co, in equilibrium with solid CaGe₂ from the Materials Project. The heat would be 1.56 eV on Ge and 1.91 eV on Ca, in the growth that favours each. So those differences needn't be site preferences. The Ni prefers the site of Co to that of Ca by 2.40 eV where the host is grown poorest in Co or Ca, and the site of Co to that of Ge by 1.89 eV where it is poorest in Ge. At saturation the heat on Co is 0.08 eV, with chemical potentials, counted from the elements at 0 K, of −0.42 eV for Ni and 0.00 eV for Co, in equilibrium with solid Ca₂CoNi₃Ge₄ from our own calculations. That heat depends on how stable solid Ca₂CoNi₃Ge₄ really is, for which only a predicted structure was used. The higher the heat at saturation, the less dissolves.", "With the Ni on Co, relaxing moves the nearest atoms: 4 Ge by 0.03 Å outwards. The Ni stays on the site, and as nearest neighbours has 4 Ge at 2.34 Å and 4 Co at 2.79 Å. By the cell's stress and the host's bulk modulus, each atom of Ni would swell the crystal by 1.2 Å³, or 8% of a mean atom's volume. The Ni has a moment of 0.11 μB. A real solute's may fluctuate or be screened, which this calculation can't show, and its size and heat depend on it. The cell has a net moment of 0.87 μB, along the solute's.", "On Ge the Ni would change the volume by −2.3 Å³, has next to no moment, and has 4 Co at 2.37 Å and 1 Ge at 2.37 Å. On Ca it would change the volume by −7.2 Å³, ends 1.20 Å off the site, has next to no moment, and has 4 Ge at 2.46 Å, 2 Co at 2.70 Å and 1 Ca at 2.80 Å.", "No site between the atoms was calculated. Each cell was relaxed again after the Ni had been pushed 0.3 Å off its place, so that no symmetry could hold it. That lowered the cell's energy by 0.53 eV for the lone Ni on Ca, and the results above are for that form. A lower form may still have been missed. Zero-point motion and the entropy of vibrations are left out.", "The real host may have no moments, and any that they induce on the solute would then be false too.", "The remaining notes are on the crystal's structure and ground state.", "The magnetic order is undecided, since the lowest states are too close to rank with confidence. DFT often gives a metal weak moments that the real one lacks, so this one's may not be real."]}, "run_times": {"this_property": ["Choice of a supercell: 4 s on 16 vCPUs (AMD EPYC).", "r²SCAN single point, 15 runs (spin-polarised): from 16 s (10 atoms, 1,176 k-points) to 15 min (80 atoms, 147 k-points) on 16 vCPUs, summing to 65 min.", "r²SCAN single point (80 atoms, 147 k-points, spin-polarised): 23 min on 32 vCPUs (Intel Xeon).", "r²SCAN relaxation in a fixed cell, 11 runs (80 atoms, 16 k-points, spin-polarised): from 95 s (3 steps) to 20 min (14 steps) on 16 vCPUs (Intel Xeon), summing to 80 min.", "Together these used 51 vCPU-hours.", "Its runs, timed or not, include those on the perfect crystal, but not any shared ones behind its elements' energies and its competing phases."]}}